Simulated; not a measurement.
{"formula": "Pb4ZrTi3O12", "space_group": "I4mm", "property": "point defect", "of": {"defect": "Cr on Zr's site"}, "method": {"name": "r²SCAN supercell at one k-point, searched from several starting structures in PBEsol, relaxed in VASP, given its energies by single points in our DFT code, corrected for its size, and set against HSE06's band edges", "program": "VASP 6.6.1 for the supercells' structures, with our DFT code for their energies, our DFT code for the band edges and the permittivity, and pydefect 0.10.1 for the correction", "known_error": "Twenty-nine levels of Ti to Cu, nearly all in tetrahedral semiconductors, were 0.2 eV from measured ones on average, but both in gaps of over 3.5 eV were 0.8 too high; formation energies were 0.5 eV off for Schottky and Frenkel pairs, nearly all in halides, and a like calculation of neutral oxygen vacancies was 0.8 eV off. All those tests but the oxygen vacancies' had VASP's energies for the supercells, and not our DFT code's. The cells weren't relaxed again in our DFT code, which would usually change the energies only slightly. A capture's relaxation and emission peak are more sensitive to that."}, "notes": ["Charges from +2 to −2 were calculated, in a supercell of 80 atoms whose images lie 11.1 Å apart. There, at one mean-value k-point, away from Γ, VASP relaxed 31 defect structures with PBEsol, and then, with r²SCAN, the best at each charge that the defect held. A relaxation stops, often at its first step in the second functional, once it is predicted to gain under 4 meV more in the first or 8 meV in the second, and that gain is counted. One that runs out of steps may have up to 50 meV left. The size correction (after Kumagai and Oba) uses a static permittivity of 20 to 99 by axis.", "The remaining notes are on the crystal's structure and ground state.", "The gap in r²SCAN is typically 20 to 30% too narrow, by our tests."], "caution": "Some of these results are doubtful; see the notes after them.", "structure": {"cell": {"a": 7.869, "c": 8.669}, "sites": [["Pb", "8c", 0.241, 0.241, 0], ["Zr", "2a", 0, 0, 0.2853], ["Ti", "2a", 0, 0, 0.7703], ["Ti", "4b", 0, 0.5, 0.2744], ["O", "2a", 0, 0, 0.0594], ["O", "2a", 0, 0, 0.5675], ["O", "4b", 0, 0.5, 0.0734], ["O", "8d", 0.2482, 0, 0.8185], ["O", "8d", 0.2601, 0, 0.3261]], "relaxed_in": "r²SCAN", "starting_structure": "an ordered model of a disordered alloy, made by putting other elements into a structure from the Materials Project or the Crystallography Open Database and relaxing it with the learned potential PET-OMat"}, "values": {"host_band_gap_eV": 3.33, "stable_charges": [2, 1, 0, -1], "transition_levels": [{"charges": "+2/+1", "above_valence_band_eV": 0.38, "below_conduction_band_eV": 2.95}, {"charges": "+1/0", "above_valence_band_eV": 0.96, "below_conduction_band_eV": 2.37}, {"charges": "0/-1", "above_valence_band_eV": 1.18, "below_conduction_band_eV": 2.15}], "formation_energy_with_fermi_level_at_valence_band_top_eV": {"+2": -0.93, "+1": -0.56, "0": 0.4, "-1": 1.58}, "formation_energy_with_fermi_level_in_mid_gap_eV": -0.08, "growth_for_these_energies": {"favours_the_defect": "most", "chemical_potentials_from_elements_at_0_K_eV": {"Cr": -3.8, "Zr": -8.18}, "in_equilibrium_with": ["the phases into which the crystal would decompose, in its place", "solid PbO from the Materials Project", "solid PbTiO₃ from the Materials Project", "solid Cr₂O₃ from the Materials Project", "solid Pb₂CrO₅ from the Materials Project"]}, "unpaired_electrons": {"+2": 0, "+1": 1, "0": 2, "-1": 3}, "capture_of_a_carrier": {"charge_before": 0, "captures": "electron", "zero_phonon_line_eV": 2.15, "relaxation_energy_eV": 1.08, "mean_phonon_energy_meV": 72, "huang_rhys_factor": null, "classical_barrier_to_nonradiative_capture_eV": 0.26, "emission_peak_if_radiative_eV": 1.06, "emission_width_at_300_K_eV": 0.7}}, "ground_state": {"method": "r²SCAN", "program": "our DFT code", "energy_above_hull_meV_per_atom": 17, "magnetic_order": "none"}, "notes_on_the_results": {"notes": ["Aligned by the mean electrostatic potential, HSE06's valence-band top lies 0.39 eV below r²SCAN's, and its conduction-band bottom 0.53 eV above r²SCAN's, whose gap is 2.41 eV with the supercell's settings. These values leave out spin–orbit coupling, which narrows the ground state's gap by 0.02 eV. Unless it is said below, a deep level stays put while those edges move, so its depth changes by that edge's shift.", "The formation energies and levels are from single points in our DFT code with r²SCAN, at the same k-point, on the structures that VASP relaxed: the perfect cell's and the defect's at charges of +2, +1, 0 and −1. The elements' energies are our DFT code's too, as the chemical potentials are. The structures, the spins, the orbitals that decide which states count and the relaxation that follows a capture are VASP's. So are r²SCAN's own gap and band edges above, and the energy by which the perfect crystal traps a carrier, which therefore compares only roughly with the energies here. Any other structure's energy is VASP's, plus the two codes' difference at the nearest of those charges.", "At a charge of +2, it has 5 O at 1.62 to 1.85 Å, where Zr had 5 O at 1.96 to 2.08 Å. At a charge of +1, with one unpaired electron and 84% of the atoms' spin on one Cr, it has 5 O at 1.63 to 1.90 Å, where Zr had 5 O at 1.96 to 2.08 Å. At a charge of 0, with two unpaired electrons and 91% of the atoms' spin on one Cr, it has 5 O at 1.72 to 1.99 Å, where Zr had 5 O at 1.96 to 2.08 Å. At a charge of −1, with three unpaired electrons and 96% of the atoms' spin on one Cr, it has 6 O at 1.91 to 2.30 Å, where Zr had 6 O at 1.96 to 2.45 Å.", "These energies put the crystal 17 meV per atom above its competing phases of other formulas, which is within the functional's error, so it is taken as level with them, which narrows the chemical potentials' range or fixes them.", "At a charge of 0 the defect can capture an electron from the conduction-band bottom, which frees 2.15 eV. The atoms then move, by 4.1 amu^½ Å in mass-weighted distance, and give 1.08 eV to phonons, so the emission peaks at 1.06 eV. Of that relaxation, 0.32 eV is the correction for the cell's size, mostly for the ions' polarisation beyond it. The motion and its forces are only those within the cell. By the forces that set off that motion, the phonons' mean energy is 72 meV, and so the Huang–Rhys factor is 15. That makes the band 0.66 eV wide at half its height in the cold, and 0.70 eV at 300 K. The two states' parabolas cross 0.26 eV up, which is the classical barrier to capture without light. Any error in HSE06's gap passes into these energies. Stiff modes rule the phonons' mean energy, and far softer ones the atoms' motion, so that Huang–Rhys factor can't be trusted. This isn't the light of a transition within Cr's own d or f shells, which wasn't calculated. The electron is taken from its band's edge, though by this method it first traps itself in this crystal, by 0.26 eV, which would lower the zero-phonon line by as much. In our tests in GaN, this method's emission peaks were 0.15 to 0.9 eV too low.", "At a charge of 0 and −2 at least one starting structure didn't settle, or rearranged the whole cell, and is left out. Where Cr has a partly filled d or f shell, its levels are less sure, since r²SCAN misplaces such a shell.", "O₂ is taken as no richer than at 1000 K and 1 bar, and all else is at 0 K. With the Fermi level less than 0.56 eV above the valence-band top, or less than 1.75 eV below the conduction-band bottom, its energy is below zero, so it would form until it had pushed the Fermi level back.", "The level (+2/+1) lies inside r²SCAN's own valence band, and would leave the gap if it moved with that edge to HSE06's. The charge 0 is stable by only 0.11 eV, which is within this method's error, so it may not be stable at all. Only the nearest neighbours are listed, so longer bonds may be left out. In such a compound of Pb and Ti, HSE06's gap may be too wide as well as too narrow, and the levels' depths err with it. The edges' error also passes into the formation energies of charged states, and of those with a shallow or localised carrier."]}, "run_times": {"this_property": ["Our DFT code, r²SCAN single point, 6 runs: from 10 s (20 atoms, 32 k-points) to 3.3 min (80 atoms, 1 k-point, spin-polarised, charged cell) on 4 vCPUs, summing to 8.4 min.", "Our DFT code, HSE06 single point (20 atoms, 32 k-points): 41 s on 16 vCPUs (AMD EPYC).", "Our DFT code, r²SCAN single point with band energies (20 atoms, 4×4×4 k-mesh, bands at 4 k-points): 15 s on 4 vCPUs (AMD EPYC).", "Our DFT code, r²SCAN DFPT Γ-point phonons, permittivity and Born charges with their ground state (20 atoms, 75 k-points, 75-point k-mesh for the density and further k-points of its own for the field's response): 69 s on 16 vCPUs (AMD EPYC).", "Our DFT code, r²SCAN DFPT Γ-point phonons with their ground state (20 atoms, 6×6×6 k-mesh): 2.3 min on 16 vCPUs (AMD EPYC).", "pydefect, finite-size charge corrections, 22 runs: 2 to 4 s each on 4 vCPUs, summing to 54 s.", "Its runs, timed or not, include those on the perfect crystal, and any on an element, but not those behind its hull of competing phases."]}}